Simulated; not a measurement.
{"formula": "Ti2PdSi2", "space_group": "P4/mbm", "property": "plasma frequency and Fermi velocity", "method": {"name": "r²SCAN", "program": "The DFT code and BoltzTraP2 26.3.1", "known_error": "In our tests on 28 metals, its plasma frequencies missed the measured ones by 13% in the median and were mostly too high, most of all in the magnets Fe and FeSn, at 1.7 and 2.6 times the measured."}, "notes": ["BoltzTraP2 interpolated the bands from 150 irreducible k-points. The sums over the Fermi surface are at 300 K, without spin–orbit coupling. The plasma frequency is Drude's, unscreened. All electrons are taken to have one mean free path λ, which isn't calculated. Correlations that make electrons heavier are left out."], "values": {"plasma_frequency_eV": 2.21, "rms_fermi_velocity_1e5_m_per_s": 2.34, "resistivity_times_mean_free_path_1e-16_ohm_m2": 26.2, "lowest_plasma_frequency_eV": 1.99, "highest_plasma_frequency_eV": 2.32, "resistivity_times_mean_free_path_along_best_axis_1e-16_ohm_m2": 22.6, "resistivity_times_mean_free_path_along_worst_axis_1e-16_ohm_m2": 38.1}, "structure": {"cell": {"a": 6.237, "c": 3.783}, "sites": [["Ti", "4g", 0.1688, 0.6688, 0], ["Pd", "2b", 0, 0, 0.5], ["Si", "4h", 0.3683, 0.8683, 0.5]], "relaxed_in": "r²SCAN", "starting_structure": "a calculated one from the Alexandria database"}, "ground_state": {"method": "r²SCAN", "program": "dft", "energy_above_hull_meV_per_atom": 33, "magnetic_order": "none"}, "notes_on_the_results": {"notes": ["The plasma frequency is 2.32 eV in the ab plane and 1.99 along c, with a root mean square of 2.21. On their own k-mesh, these sums have 0.50 states per eV and atom at the Fermi level.", "The resistivity times λ is 22.6 × 10⁻¹⁶ Ω m² in the ab plane and 38.1 along c, with a harmonic mean of 26.2."]}, "run_times": {"this_property": ["r²SCAN single point with band energies (10 atoms, 300 k-points, bands at 64 k-points): 16 s on 4 vCPUs (AMD EPYC).", "r²SCAN single point with band energies, 2 runs (10 atoms, 300 k-points): 6 s (bands at 150 k-points) and 9 s (bands at 320 k-points) on 16 vCPUs (AMD EPYC).", "BoltzTraP2, band interpolation and Boltzmann transport, 2 runs (10 atoms, 7 bands): 3 s (64 irreducible k-points) and 3 s (150 irreducible k-points) on 4 vCPUs (AMD EPYC).", "Together these used 5.5 vCPU-minutes."]}}